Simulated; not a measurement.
{"formula": "VMnRuZn", "space_group": "F-43m", "property": "orbital make-up of the electronic states", "method": {"name": "r²SCAN, with Löwdin's projections of the states", "program": "our DFT code", "known_error": "In our tests on 61 crystals, our DFT code and VASP agreed within 0.05 eV on a centre and 1 point on a share nine times in ten, but another choice of orbitals often changes a share by 10 to 60% of itself, and typically moves a centre by 0.1 eV, or by 0.3 for an early metal's d and 0.7 for a metal's p."}, "notes": ["Our DFT code projects the states on free atoms' orbitals, made orthogonal by Löwdin's method, and our own script averages over energy, so counts and shares are approximate.", "A shell's centre is the mean energy of the middle 80% of its filled states, over all its element's atoms, and its marks are the means around their 10% and 90% points. Its count includes its share of the bonds, so a formally empty shell has one too.", "In our tests against measurement (in arXiv:1505.05245 and arXiv:2007.11150), r²SCAN put the d states of Zn and Cd 1.6 to 3.2 eV too high.", "Energies are from the Fermi level, and states are counted down to −12 eV, or −17 for V 3d and Zn 3d. A shell may have gaps between its marks, so its centre is a mean and needn't be a level. Weight in a distant band can pull a mark far out, and the centre too.", "Densities of states are of both spins, and are converged to about 5%, except beside narrow peaks and in dips. Those at the Fermi level are averaged over about 0.1 eV, so beside a steep edge they take in its tail.", "The rest of the states lies in shells that aren't named, such as most elements' outer s, or in no orbital, as between the atoms. Most metals' empty p shells aren't projected on, so their neighbours' counts and shares take in part of that weight.", "The remaining notes are on the crystal's structure and ground state.", "r²SCAN can give a metal moments that are too large, or that the real one lacks, and can choose the wrong order."], "structure": {"cell": {"a": 5.978}, "sites": [["V", "4a", 0, 0, 0], ["Mn", "4c", 0.25, 0.25, 0.25], ["Ru", "4d", 0.75, 0.75, 0.75], ["Zn", "4b", 0.5, 0.5, 0.5]], "relaxed_in": "r²SCAN", "starting_structure": "a calculated one from the Open Quantum Materials Database"}, "values": {"filled_shells": {"V 3d": {"electrons_per_atom": 3.9, "centre_eV": -2.4, "lower_mark_eV": -4.5, "upper_mark_eV": -0.8}, "Mn 3d": {"electrons_per_atom": 5.7, "centre_eV": -3.04, "lower_mark_eV": -4.6, "upper_mark_eV": -1.2}, "Ru 4d": {"electrons_per_atom": 7.6, "centre_eV": -2.83, "lower_mark_eV": -5.1, "upper_mark_eV": -1.3}, "Zn 3d": {"electrons_per_atom": 9.9, "centre_eV": -7.51, "lower_mark_eV": -7.6, "upper_mark_eV": -7.0}}, "states_at_the_fermi_level_per_eV_per_atom": 0.72, "mean_states_per_eV_per_atom_in_ranges_from_the_fermi_level": {"−1.5 to 0 eV": 0.55, "−0.3 to 0 eV": 0.49, "0 to 0.3 eV": 0.75, "0 to 1.5 eV": 0.99}, "shares_at_the_fermi_level_percent": {"Mn 3d": 35, "Ru 4d": 24, "V 3d": 23, "Zn 3d": 1, "the rest": 17}, "states_at_the_fermi_level_per_eV_per_atom_of_its_element": {"V 3d": 0.67, "Mn 3d": 1.01, "Ru 4d": 0.7, "Zn 3d": 0.021}}, "ground_state": {"method": "r²SCAN", "program": "our DFT code", "energy_above_hull_meV_per_atom": 65, "magnetic_order": "ferrimagnetic"}, "notes_on_the_results": {"notes": ["Within 1.5 eV of the Fermi level the density of states, per eV and atom and averaged over about 0.1 eV, is highest (1.32) at +1.05 eV. Within 1.5 eV of the Fermi level it is lowest (0.27) at −0.65 eV."]}, "run_times": {"this_property": ["Our DFT code, r²SCAN single point with density of states (4 atoms, 10×10×10 k-mesh, 19×19×19 k-mesh for the density of states, spin-polarised): 43 s on 4 vCPUs (AMD EPYC)."]}}